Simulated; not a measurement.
{"formula": "MgInVS4", "space_group": "Imma", "property": "magnetic ordering temperature, exchange couplings and magnons", "method": {"name": "r²SCAN fit to collinear orders' energies, with a classical Monte Carlo", "program": "The DFT code and UppASD 6.0.2", "known_error": "On insulators in our tests, it came within a quarter of the measured ordering temperature for 8 of 17, and was mostly too high."}, "notes": ["These values belong to the calculated collinear order, which may well not be the real one, and another order would have others.", "The couplings are from the energies of collinear orders, with the relaxed crystal held. 14 runs were made, in cells of up to 28 atoms. The k-meshes have 32 to 72 points. The order's distortion, which is averaged out of the structure, is left out of these runs too. It lowers the calculated order, so the model can understate that order's stability and its ordering temperature.", "The Curie–Weiss temperature is much rougher than an ordering temperature, and can have the wrong sign where couplings compete.", "With the same couplings, quantum spins S would have mean-field and Curie–Weiss temperatures (S + 1)/S times as large as these classical ones.", "The remaining notes are on the crystal's structure and ground state.", "r²SCAN can choose the wrong magnetic order, or give one to a crystal that really has none."], "caution": "Some of these results are doubtful; see the notes after them.", "structure": {"cell": {"a": 7.277, "b": 7.46, "c": 10.784}, "sites": [["Mg", "4e", 0, 0.25, 0.6242], ["In", "4a", 0, 0, 0], ["V", "4c", 0.25, 0.25, 0.25], ["S", "8h", 0, 0.024, 0.246], ["S", "8i", 0.2435, 0.25, 0.0197]], "relaxed_in": "r²SCAN", "starting_structure": "a calculated one from the Alexandria database"}, "values": {"neel_temperature_K": null}, "ground_state": {"method": "r²SCAN", "program": "dft", "energy_above_hull_meV_per_atom": 50, "magnetic_order": "antiferromagnetic"}, "notes_on_the_results": {"notes": ["The fit is too poor for any of the figures below to be given as a value. Such a misfit comes from couplings of more than two spins, from orbitals that are filled differently in different orders, or from longer couplings than could be fitted.", "They are fitted to E = −Σ J e·e over pairs of unit vectors, so a positive J favours parallel spins. There are 6 couplings, out to 7.5 Å, which take in those of longer bonds. Of the couplings, 4 are too small to tell from none, and taken as none. The fit misses the energies by 1.9 meV per spin, where those energies span 10.0 meV per spin. The spins are V 2.0 μB, by the orders' net moments.", "The chief couplings in meV, each with the first atom's number of such neighbours and how their spins lie: V–V −1.05 (4 at 6.56 Å, half opposed), −1.10 (4 at 7.50 Å, half opposed).", "All of one atom's couplings add up to: V 0.00 meV. In such a sum each counts as positive where it favours this order. In the model, parallel spins lie 4.3 meV per spin above this order, with the structure held.", "Cooled in UppASD, the model ends in another collinear order, 4.3 meV per spin below this order. In that state the V–V pairs at 6.56 Å that are parallel in this order have a mean cosine of −1.00, and the V–V pairs at 7.50 Å that are parallel in this order have a mean cosine of −1.00.", "In a classical Monte Carlo (UppASD) the cooled state orders at 26 K, against 33 K in mean field. That state isn't the collinear order that was calculated. The Curie–Weiss temperature is −33 K for these classical spins.", "The remaining notes are on the crystal's structure and ground state.", "The crystal's relaxation began in space group Imm2 with 14 atoms in the primitive cell, and ended within 0.03 Å of the higher symmetry of space group Imma.", "In its magnetic order, a distortion strains the crystal by up to 0.4% and shifts atoms by up to 0.02 Å, which is averaged out in the structure that is given.", "Without a U, the gap in r²SCAN of a compound with moments on an open d shell can be several times too narrow."]}, "run_times": {"this_property": ["r²SCAN single point, 13 runs (spin-polarised): from 16 s (14 atoms, 72 k-points) to 50 s (28 atoms, 32 k-points) on 16 vCPUs (AMD EPYC), summing to 6.4 min.", "r²SCAN single point (14 atoms, 72 k-points, spin-polarised): 45 s on 4 vCPUs (AMD EPYC).", "UppASD, classical Heisenberg Monte Carlo temperature scan with the model's ground state (4 spins and 16 couplings per cell, supercells of some thousands of spins): 34 s on 16 vCPUs (AMD EPYC).", "Together these used 1.9 vCPU-hours."]}}